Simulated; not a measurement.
{"formula": "LaZnInSe3", "space_group": "Cmcm", "property": "electric field gradients and quadrupole couplings", "method": {"name": "r²SCAN+rVV10", "program": "dft", "known_error": "In our tests on 74 crystals, 83 quadrupole couplings of various elements lay typically 10% from the measured ones, and within 25% four times in five, though small ones can be far off."}, "notes": ["The gradients are for atoms at rest. Vzz is the tensor's principal value of largest size. A coupling is the size of eQVzz/h, for the isotope's tabulated quadrupole moment Q (Stone, IAEA, INDC(NDS)-0833, 2021). A site's number counts its element's sites in the structure's order.", "Spin–orbit coupling is left out, which can move the gradients at and beside In. In our tests it moved some heavy elements' by next to nothing, and Bi's in Bi₂Se₃ by over half.", "The remaining notes are on the crystal's structure and ground state.", "The gap in r²SCAN+rVV10 is typically 20 to 30% too narrow, by our tests."], "caution": "Some of these results are doubtful; see the notes after them.", "structure": {"cell": {"a": 4.231, "b": 14.084, "c": 11.422}, "sites": [["La", "4a", 0, 0, 0], ["Zn", "4c", 0, 0.4627, 0.25], ["In", "4c", 0, 0.7517, 0.25], ["Se", "4c", 0, 0.0672, 0.25], ["Se", "8f", 0, 0.363, 0.0755]], "relaxed_in": "r²SCAN+rVV10", "starting_structure": "a calculated one from the Open Quantum Materials Database"}, "values": {"sites": {"La": {"Vzz_1e21_V_per_m2": 5.05, "asymmetry": 0.05, "isotope": "139La", "quadrupole_coupling_size_MHz": 25.2, "highest_NQR_line_MHz": 5.39}, "Zn": {"Vzz_1e21_V_per_m2": -3.43, "asymmetry": 0.14, "isotope": "67Zn", "quadrupole_coupling_size_MHz": 10.1, "highest_NQR_line_MHz": 3.02}, "In": {"Vzz_1e21_V_per_m2": -1.82, "asymmetry": 0.37, "Vzz_axis": "along a", "isotope": "115In", "quadrupole_coupling_size_MHz": 33.9, "highest_NQR_line_MHz": 5.59}, "Se1": {"Vzz_1e21_V_per_m2": -15.2, "asymmetry": 0.97}, "Se2": {"Vzz_1e21_V_per_m2": 14.5, "asymmetry": 0.27}}}, "ground_state": {"method": "r²SCAN+rVV10", "program": "dft", "energy_above_hull_meV_per_atom": 115, "magnetic_order": "none"}, "notes_on_the_results": {"notes": ["By Löwdin's projections, In's p orbital along the axis of Vzz holds 0.34 electrons, and the two across it 0.31 each on average. These counts move charge from anions to cations, so they compare only between sites with like neighbours, and to about 0.03 electron. In our tests an imbalance of under 0.2 electron followed the gradient poorly.", "Where the asymmetry is near 1, Vzz's sign and axis say little."]}, "run_times": {"this_property": ["r²SCAN+rVV10 single point with electric field gradients (12 atoms, 108 k-points): 31 s on 4 vCPUs (AMD EPYC).", "r²SCAN+rVV10 single point (12 atoms, 108 k-points): 45 s on 4 vCPUs (AMD EPYC).", "Together these used 5.1 vCPU-minutes."]}}